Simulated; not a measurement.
{"formula": "MgSi0.5Ge0.5P2", "space_group": "I-42d", "property": "random alloy", "of": {"alloy": "MgSi1-xGexP2", "x": 0.5}, "method": {"name": "r²SCAN on a special quasirandom cell of 128 atoms, at 0 K and without the entropy of mixing; the gap is HSE06's without spin–orbit coupling, self-consistent on one k-point, plus what a dense mesh adds in the end members, and with degenerate band edges averaged", "program": "The DFT code, and icet 4.0 for the arrangement", "known_error": "In our tests on 14 alloys of tetrahedral semiconductors, the gap (with spin–orbit coupling, where that was calculated) was on average 0.2 eV narrower than the measured one (mostly at low temperature); outside the nitrides the bowing was on average 0.1 eV off, and usually too small; and six alloys' interaction parameters lay on average 0.03 eV from those fitted to phase diagrams, usually above."}, "notes": ["A point with no name holds a band edge of an end member, and in the alloy may lie on a valley's slope.", "The distances are means over each shared site's 4 nearest atoms.", "The formation energy is relative to hcp Mg, diamond Ge, diamond Si and black P (measured enthalpies usually start from red P or else from white P, which lies higher).", "Coordinates of k are in the reciprocal axes of the conventional cell."], "structure": {"cell": {"a": 5.744, "c": 10.399}, "sites": [["Mg", "4a", 0, 0, 0], [{"Si": 0.5, "Ge": 0.5}, "4b", 0, 0, 0.5], ["P", "8d", 0.2866, 0.25, 0.125]], "relaxed_in": "r²SCAN", "starting_structure": "one between the relaxed MgSiP2 and MgGeP2, both begun in the structure of MgSiP2, which is a calculated one from the Open Quantum Materials Database"}, "values": {"band_gap_eV": 2.04, "band_gap_with_spin_orbit_eV": 2.04, "gap_type": "direct", "valence_top_at": "Γ", "conduction_bottom_at": "Γ", "gaps_to_the_conduction_edge_at_other_points_eV": {"near k = (0.1, 0, 1)": 2.3}, "bowing_at_this_x_eV": 0.06, "end_members_gaps_in_this_structure_eV": {"MgSiP2": 2.0, "MgGeP2": 2.11}, "mixing_energy_meV_per_atom": 0.8, "interaction_parameter_eV_per_shared_site": 0.013, "formation_energy_eV_per_atom": -0.463, "density_g_per_cm3": 2.64, "volume_Å3_per_atom": 21.45, "volume_above_vegards_law_percent": 0.0, "mean_nearest_neighbour_distances_Å": {"Si–P": 2.26, "Ge–P": 2.33}}, "ground_state": {"method": "r²SCAN", "program": "dft", "energy_above_hull_meV_per_atom": 3}, "notes_on_the_results": {"notes": ["The structure is the supercell's average, in MgSiP2's symmetry, and the atoms lie up to 0.09 Å from its sites. A learned potential took the relaxation's first steps, and DFT finished it."]}, "run_times": {"this_property": ["r²SCAN single point, 2 runs (8 atoms): 9 s (245 k-points) and 12 s (75 k-points, spin-polarised) on 4 vCPUs (Intel Xeon).", "r²SCAN relaxation (8 atoms, 75 k-points, 5 steps): 9 s on 4 vCPUs (Intel Xeon 6975P-C).", "r²SCAN single point with band energies, 2 runs (8 atoms, 75 k-points): 7 s (bands at 3 k-points) and 12 s (bands at 59 k-points) on 4 vCPUs (Intel Xeon).", "The learned potential PET-MAD, first guess at the structure, which DFT may not use (8 atoms): 14 s on 4 vCPUs (AMD EPYC).", "r²SCAN single point, 4 runs (8 atoms): from 8 s (245 k-points) to 11 s (128 k-points) on 4 vCPUs, summing to 38 s.", "r²SCAN relaxation (8 atoms, 75 k-points, 5 steps): 9 s on 4 vCPUs (Intel Xeon).", "r²SCAN relaxation (128 atoms, 2×2×2 k-mesh, 4 steps): 1.8 min on 16 vCPUs (Intel Xeon).", "r²SCAN single point with band energies, 4 runs (8 atoms): from 6 s (75 k-points, bands at 11 k-points) to 8 s (75 k-points, bands at 38 k-points) on 4 vCPUs, summing to 28 s.", "r²SCAN single point with band energies (128 atoms, 1 k-point, bands at 9 k-points): 60 s on 16 vCPUs (AMD EPYC).", "The learned potential PET-MAD, relaxations of the shaken end members, with the choice of their supercell (128 atoms): 50 s on 4 vCPUs (Intel Xeon).", "HSE06 single point with band energies, 4 runs (8 atoms, bands at 5 k-points): from 13 s (75 k-points) to 18 s (16 k-points) on 16 vCPUs, summing to 59 s.", "icet and the learned potential PET-MAD, search for a special quasirandom structure, and its relaxation to start DFT from (128 atoms): 39 s on 4 vCPUs (Intel Xeon).", "r²SCAN+SOC single point with band energies, 2 runs (8 atoms, 16 k-points, bands at 5 k-points): 10 to 15 s each on 4 vCPUs.", "HSE06 single point with unfolded bands (128 atoms, 1 k-point, bands at 3 k-points): 21 min on 32 vCPUs (Intel Xeon).", "Together these used 12 vCPU-hours.", "Its runs, timed or not, include those on its pure end members."]}}